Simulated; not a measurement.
{"formula": "Co2FeS4", "space_group": "Fd-3m", "property": "effective masses", "method": {"name": "r²SCAN without spin–orbit coupling or phonons, as the bare bands' conductivity masses, averaged over each edge's carriers at 300 K", "program": "The DFT code and BoltzTraP2 26.3.1", "known_error": "We have no test on magnets, whose masses depend strongly on the functional."}, "notes": ["The distance to the next band is the least at one k-point, among the states within 0.1 eV of the edge.", "The masses are averaged over magnetic domains.", "The moments are held in their order, which a real crystal may have lost at 300 K. Another order, even of nearly the same energy, can halve or double a heavy mass.", "Coordinates of k are in the reciprocal axes of the conventional cell.", "The remaining notes are on the crystal's structure and ground state.", "r²SCAN's large moments can open a gap in a chalcogenide or pnictide of Fe, Co or Ni that is really a metal, as FeSe is, though a real gap may also be over twice as wide.", "r²SCAN can choose the wrong magnetic order, or give one to a crystal that really has none."], "caution": "Some of these results are doubtful; see the notes after them.", "values": {"electron_mass_mₑ": 1.1, "electron_density_of_states_mass_mₑ": 3.0, "effective_density_of_conduction_states_at_300_K_per_cm3": 1.3e+20, "conduction_bottom_at": "near k = (1, 0.08, 0)", "distance_to_the_next_conduction_band_of_its_spin_eV": 0.0, "hole_mass_mₑ": 1.0, "hole_density_of_states_mass_mₑ": 3.7, "effective_density_of_valence_states_at_300_K_per_cm3": 1.8e+20, "valence_top_at": "L", "distance_to_the_next_valence_band_of_its_spin_eV": 0.58}, "structure": {"origin_choice": 2, "cell": {"a": 9.522}, "sites": [["Co", "16c", 0, 0, 0], ["Fe", "8b", 0.375, 0.375, 0.375], ["S", "32e", 0.2371, 0.2371, 0.2371]], "relaxed_in": "r²SCAN", "starting_structure": "a calculated one from the Open Quantum Materials Database"}, "ground_state": {"method": "r²SCAN", "program": "dft", "energy_above_hull_meV_per_atom": 21, "magnetic_order": "antiferromagnetic", "kind_of_order_is_decided_in_this_method": false}, "notes_on_the_results": {"notes": ["The gap of these bands, 0.11 eV, is well under HSE06's, 1.40, but HSE06 can overstate the gaps of such compounds, so either may be the nearer.", "The real crystal may be a metal, without these band edges.", "The remaining notes are on the crystal's structure and ground state.", "The magnetic order is undecided, since the states that were compared may fill their orbitals differently.", "A distortion to a lower symmetry strains the crystal by up to 0.5% and shifts atoms by up to 0.01 Å, which is averaged out in the structure that is given."]}, "run_times": {"this_property": ["r²SCAN single point with band energies, 6 runs (14 atoms, 192 k-points, spin-polarised): from 20 s (bands at 30 k-points) to 2.7 min (bands at 320 k-points) on 16 vCPUs (AMD EPYC), summing to 5.9 min.", "r²SCAN single point with band energies (14 atoms, 192 k-points, bands at 1 k-point, spin-polarised): 34 s on 4 vCPUs (AMD EPYC).", "BoltzTraP2, band interpolation and Boltzmann transport (14 atoms, 10 bands, 461 irreducible k-points): 15 s on 4 vCPUs (Intel Xeon).", "Together these used 97 vCPU-minutes."]}}